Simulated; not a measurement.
{"formula": "RbLi2PbF5", "space_group": "P4/mmm", "property": "Bader charges", "method": {"name": "r²SCAN, with Bader's analysis of the density", "program": "our DFT code", "known_error": "In our tests on over 100 crystals, our DFT code's and VASP's mean charges of an element differed by 0.01 e in the median, and by about 0.3 e at most, in perchlorates, where our DFT code's match a calculation with all the electrons."}, "notes": ["A Bader charge is not an oxidation state: in a salt it's usually smaller, and in an alloy it also counts how the atoms share the space.", "Our own script averages the atoms' charges, and gives any maximum of the density on a bond between two like atoms of a non-metal or metalloid to those atoms.", "The values leave out spin–orbit coupling.", "The remaining notes are on the crystal's structure and ground state.", "Without spin–orbit coupling, the gap in r²SCAN of a halide of Tl or Pb is typically about 10% too narrow.", "With spin–orbit coupling a gap in r²SCAN is usually too narrow, so it needn't be nearer the real one than the gap without."], "structure": {"cell": {"a": 4.003, "c": 7.788}, "sites": [["Rb", "1a", 0, 0, 0], ["Li", "2h", 0.5, 0.5, 0.2338], ["Pb", "1b", 0, 0, 0.5], ["F", "1c", 0.5, 0.5, 0], ["F", "4i", 0, 0.5, 0.3001]], "relaxed_in": "r²SCAN", "starting_structure": "a calculated one from the Alexandria database"}, "values": {"mean_charges_e": {"Rb": 0.89, "Li": 0.92, "Pb": 1.58, "F": -0.86}, "mean_basin_volumes_Å3": {"Rb": 22.8, "Li": 3.1, "Pb": 20.2, "F": 15.1}}, "ground_state": {"method": "r²SCAN", "program": "our DFT code", "energy_above_hull_meV_per_atom": 18, "magnetic_order": "none"}, "run_times": {"this_property": ["Our DFT code, r²SCAN single point with Bader charges (9 atoms, 294 k-points): 11 s on 4 vCPUs (Intel Xeon)."]}}